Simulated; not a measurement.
{"formula": "OsAs2", "space_group": "Pnnm", "property": "relaxed structure and ground state", "method": {"name": "rVV10", "program": "VASP 6.6.1", "in_general": "The crystal is relaxed with density functional theory in VASP, a plane-wave PAW code, using rVV10, a nonlocal van der Waals functional, with spin. DFT starts from a learned potential's guess (PET-MAD or PET-OMat) where that lies near the starting structure, and from the starting structure too where the guess goes far. A few collinear magnetic orders are tried wherever a moment survives, and the relaxation keeps the starting symmetry unless such an order lowers it. All this is at 0 K, for perfectly ordered crystals, without zero-point energy, spin–orbit coupling or a Hubbard U. VASP gives the energies, forces and stresses, and our own optimiser moves the atoms and the cell, with the stress corrected for the finite cutoff."}, "values": {"volume_Å3_per_atom": 18.04, "density_g_per_cm3": 10.44, "formation_energy_eV_per_atom": -0.127, "band_gap_eV": 0.45, "least_direct_gap_eV": 0.8, "magnetic_order": "none"}, "structure": {"cell": {"a": 5.529, "b": 6.326, "c": 3.094}, "sites": [["Os", "2a", 0, 0, 0], ["As", "4g", 0.1712, 0.3657, 0]], "relaxed_in": "rVV10", "starting_structure": "a measured one from the Crystallography Open Database", "before_relaxation": {"space_group": "Pnnm", "cell": {"a": 5.412, "b": 6.19, "c": 3.013}, "sites": [["Os", "2a", 0, 0, 0], ["As", "4g", 0.1701, 0.3671, 0]]}}, "measured": ["Measured at an unlisted temperature: a = 5.412 Å, b = 6.190 Å and c = 3.013 Å (Acta Chemica Scandinavica A 31, 253, 1977; COD 9009917). The relaxed volume is 7.2% larger. In the measured cell, the relaxed fractional coordinates put every atom within 0.02 Å of its measured place."], "notes_on_the_results": {"notes": ["Relaxed OsAs₂: space group Pnnm, 6 atoms in the primitive cell, 18.04 Å³ per atom, 10.44 g/cm³", "Neighbours: Os has 6 As (2 at 2.50 and 4 at 2.53 Å) and 2 Os at 3.09 Å [OsAs₆ octahedron, angles 75 to 105°]. As has 3 Os (1 at 2.50 and 2 at 2.53 Å) and 1 As at 2.54 Å.", "Formation energy: −0.127 eV per atom, from hcp Os (space group P6_3/mmc) and grey As (space group R-3m).", "Magnetism: no moments survive from a start with parallel spins.", "Band gap (rVV10): 0.45 eV, indirect, from a point near k = (0.01, 0.37, 0.18) to a point near k = (0.49, 0.49, 0.28). The least direct gap is 0.80 eV, at a point near k = (0.5, 0.5, 0.25). Here k is in the reciprocal axes of the conventional cell."]}, "run_times": {"this_calculation": ["The learned potential PET-MAD, first guess at the structure, which DFT may not use (6 atoms): 12 s on 4 vCPUs (AMD EPYC).", "VASP, rVV10 single point, 3 runs (6 atoms): from 43 s (54 k-points, spin-polarised, light settings) to 54 s (192 k-points) on 16 vCPUs, summing to 2.5 min.", "The learned potential PET-OMat, finite-difference Hessian to precondition DFT's relaxation (6 atoms): 9 s on 4 vCPUs (AMD EPYC).", "VASP, rVV10 relaxation (6 atoms, 90 k-points, 4 steps): 1.7 min on 16 vCPUs (Intel Xeon).", "VASP, rVV10 single point with band energies (6 atoms, 200 k-points, bands at 344 k-points): 2.2 min on 16 vCPUs (AMD EPYC).", "Together these used 1.7 vCPU-hours."]}}